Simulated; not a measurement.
{"material": "amorphous Be₀.₈Hf₀.₂O₁.₂ on InGaAs₂", "family": "amorphous insulators on silicon, germanium and other cubic channels", "design": {"channel": "InGaAs2", "host": "Be", "guest": "Hf", "share": 0.2, "nitrogen": 0}, "what": "band alignment of amorphous Be₀.₈Hf₀.₂O₁.₂ and InGaAs₂(001), as the mean of 10 stacks", "method": "A stack is periodic, with two abrupt interfaces on InGaAs₂(001), and has no native oxide, interlayer, hydrogen or fixed charge. Both of the channel's faces end in Ga and In. The insulator has just enough extra anions to take the electrons of the faces' cut bonds. The channel is an unstrained, ordered cell of eight atoms, and not a random alloy. The insulator was melted and quenched between the faces by the learned potential PET-MAD, with every mass set to 25 u, under restraints that keep the channel whole, its back bonds free of anions, the anions apart and the film unpolarised. Then r²SCAN relaxed it for up to about eight steps at one k-point, with the channel's inner planes held, and lined up the two sides by the potentials at their atoms. The insulator's edges are medians over 6 cells of the glass alone, which PET-MAD quenched and r²SCAN relaxed. They are from PBE0 with 1/ε∞ of exact exchange, in one snapshot of PET-MAD's zero-point and 300 K vibrations. The channel's edges are HSE06's at r²SCAN's lattice, with the valence edge raised as spin–orbit coupling raises r²SCAN's. The code is our DFT code, but for the channel's lattice and spin–orbit shift and the glass's ε∞, which are VASP's. The optical permittivity is from r²SCAN in VASP.", "check_against_measurements": {"summary": "This method failed its check, against internal photoemission from one group on 12 channels and photoemission from seven groups on silicon. Between channels, a change in the insulator's conduction edge over the channel's valence edge was 0.68 eV off (root mean square), where 0.5 was allowed and predicting no change gives 0.70. A change of insulator was 0.69 eV off for electrons, against 0.64, and 0.87 for holes, against 0.92. Without silica, both were about twice as far off as predicting no change. Against internal photoemission, the conduction edges of insulators other than silica lay 0.5 eV too low on silicon, on average, and 0.5 eV too high on germanium. Barriers for holes were 0.7 eV too high on average, and Al₂O₃'s and HfO₂'s on silicon 0.9 to 2.3 eV too high. Nine of the alloy channels weren't compared, SiGe among them. The channel's gap, which the barrier for electrons subtracts, is unchecked, as are the density, the permittivity and the bonds.", "properties": {}}, "caveats": ["The potential feels no long-range field, and it sets where the ions near the interface end up, and so the interface's dipole. Melting eight pairs again in r²SCAN moved their mean barriers by up to 0.7 eV, and the standard errors leave that out.", "A stack has a gap if r²SCAN gives it over 0.3 eV at its one k-point. The others are averaged in, and the mean is unsound if they are the majority.", "By our own rule, a cell is partly crystallised if its cations' strongest Bragg peak is over half a perfect crystal's. Glassy ones have 0.15 to 0.4 of it, and some lie between.", "The hybrid's gaps of these glasses can miss those of real films by about 2 eV either way. Silica's is 9.9 eV against a measured 8.9 (Afanas'ev and Stesmans, 2000)."], "percent_of_stacks_with_a_gap": 100.0, "channel_gap_ev": 0.52, "values": {"electron_barrier_ev": 3.637, "hole_barrier_ev": 3.256, "insulator_gap_ev": 7.414, "density_g_cm3": 4.647, "optical_permittivity": 3.065}, "standard_errors_of_sampling": {"electron_barrier_ev": 0.149, "hole_barrier_ev": 0.129, "insulator_gap_ev": 0.119, "density_g_cm3": 0.085, "optical_permittivity": 0.044}, "standard_deviation_between_stacks_ev": 0.38, "with_the_glass_edges_from": {"r2scan": {"electron_barrier_ev": 2.932, "hole_barrier_ev": 1.732}, "hse06": {"electron_barrier_ev": 3.234, "hole_barrier_ev": 2.539}, "dielectric_dependent_pbe0_at_rest": {"electron_barrier_ev": 3.834, "hole_barrier_ev": 3.426}}, "partly_crystallised_but_counted_with_the_rest": {"stacks": "0 of 10", "cells_of_the_glass": "0 of 6"}, "definitions": "The barrier for holes is the channel's valence edge less the insulator's, and that for electrons is the insulator's conduction edge less the channel's. By our own rule, the glass's valence edge passes over one filled level for every 20 anions, which in oxides usually puts it 0.2 to 0.7 eV under the highest, and with nitrogen can put it further. Its conduction edge passes over up to as many empty levels that are spread over fewer than ten atoms.", "run_times": ["r²SCAN and HSE06 on the channel's crystal in our DFT code (8 atoms): 279 s on 16 vCPUs (AMD EPYC).", "melt, quench and vibrations of the glass with PET-MAD, 6 runs (132 atoms): 2,787 to 2,950 s each on 4 vCPUs (AMD EPYC).", "r²SCAN relaxation of the glass in our DFT code, 6 runs (132 atoms): 144 to 952 s each on 16 vCPUs (AMD EPYC, Intel Xeon).", "levels of the glass in our DFT code, once with HSE06 and twice with dielectric-dependent PBE0, 6 runs (132 atoms): 293 to 838 s each on 16 vCPUs (AMD EPYC, Intel Xeon).", "melt and quench of the insulator on the channel with PET-MAD, 10 runs (287 atoms): 666 to 1,872 s each on 16 vCPUs (AMD EPYC, Intel Xeon).", "r²SCAN relaxation of the stack in our DFT code, 10 runs (287 atoms): 235 to 512 s each on 16 vCPUs (AMD EPYC, Intel Xeon)."]}